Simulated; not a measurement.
{"formula": "BiIrS", "space_group": "P2_13", "property": "lattice thermal conductivity", "of": {"temperature_K": 600}, "method": {"name": "the phonons' Boltzmann equation with three-phonon, four-phonon and isotope scattering, and wave-like tunnelling between branches, on forces from r²SCAN", "program": "The DFT code, phono3py 4.13 and FourPhonon 1.3, with our own scripts for the force constants", "known_error": "In our test of r²SCAN near 300 K on 44 crystals that are bonded in three dimensions, it lay typically 13% above single crystals' measured values and 50% above polycrystals', and one in ten was off by a factor of 2."}, "notes": ["The crystal is taken as perfectly ordered, and any mixing of its elements on one kind of site, as in a solid solution, would usually lower the conductivity, and greatly if their masses differ widely.", "The conductivity is a mean over directions, for the perfect lattice as it is at 0 K, whether or not that survives to this temperature.", "The force constants were fitted to the forces in 90 randomly displaced supercells, with Born charges found by perturbation theory with r²SCAN.", "The strongest bonds set the cubic forces' share, which says little of a loosely held atom.", "The carriers' medians are weighted by the heat that each mode carries, and that of the free path needn't be the product of the other two. These medians follow whichever modes still carry the heat, so more scattering can raise them.", "Branches are counted from the lowest at each wavevector.", "The phonons' mesh has 729 wavevectors, and a listed mode's share of the heat is that of all its equivalent wavevectors together. The modes nearest Γ also stand for the longer waves that the mesh misses, so their shares, and those of the lowest frequencies, depend on the mesh.", "Tunnelling between branches is in the conductivity, and is left out of the shares of the heat and of the medians.", "The grains' walls are taken to scatter every phonon.", "Wavevectors q are in the reciprocal axes of the conventional cell.", "The vibrations are calculated without spin–orbit coupling, which can shift them with such heavy atoms.", "The remaining notes are on the crystal's structure and ground state.", "Without spin–orbit coupling, the gap in r²SCAN of a compound of Pb, Bi or Po can be far wider than the real one, as it is in PbTe and Bi₂Te₃.", "With spin–orbit coupling a gap in r²SCAN is usually too narrow, so it needn't be nearer the real one than the gap without."], "values": {"conductivity_W_per_m_K": 7.4, "isotopically_pure_conductivity_W_per_m_K": 7.5, "conductivity_in_100_nm_grains_W_per_m_K": 4.5, "frequency_below_which_heat_is_carried_in_100_nm_grains_cm-1": {"50%": 61, "90%": 98}, "percent_of_heat_by_the_lowest_three_branches_in_100_nm_grains": 73, "lattice_thermal_diffusivity_mm2_per_s": 3.6, "isochoric_heat_capacity_MJ_per_m3_K": 2.06, "heat_carriers": {"median_free_path_nm": 73, "median_speed_km_per_s": 2.1, "median_lifetime_ps": 29, "percent_of_heat_capacity_that_carries_half_the_heat": 2.0}, "frequency_below_which_heat_is_carried_cm-1": {"50%": 57, "90%": 91}, "percent_of_heat_by_frequency_cm-1": {"0 to 40": 22, "40 to 60": 37, "60 to 80": 25, "80 to 100": 11, "100 to 120": 4, "over 120": 1}, "percent_of_heat_by_branch": {"1": 30, "2": 26, "3": 24, "4": 5, "5": 5, "6": 2, "7 to 36": 8}, "modes_that_carry_the_most_heat": [{"branch": 3, "at": "q = (1/9, 1/9, 0)", "equivalent_wavevectors": 12, "frequency_cm-1": 37, "speed_km_per_s": 4.2, "lifetime_ps": 49, "percent_of_heat": 5.3}, {"branch": 3, "at": "q = (2/9, 1/9, 1/9)", "equivalent_wavevectors": 24, "frequency_cm-1": 61, "speed_km_per_s": 3.4, "lifetime_ps": 26, "percent_of_heat": 2.8}, {"branch": 3, "at": "q = (1/9, 1/9, 1/9)", "equivalent_wavevectors": 8, "frequency_cm-1": 44, "speed_km_per_s": 4.0, "lifetime_ps": 47, "percent_of_heat": 2.7}, {"branch": 3, "at": "q = (2/9, 0, 1/9)", "equivalent_wavevectors": 12, "frequency_cm-1": 57, "speed_km_per_s": 3.6, "lifetime_ps": 41, "percent_of_heat": 2.5}, {"branch": 3, "at": "q = (2/9, 1/9, 0)", "equivalent_wavevectors": 12, "frequency_cm-1": 57, "speed_km_per_s": 3.6, "lifetime_ps": 39, "percent_of_heat": 2.4}, {"branch": 1, "at": "q = (1/9, 1/9, 0)", "equivalent_wavevectors": 12, "frequency_cm-1": 20, "speed_km_per_s": 2.4, "lifetime_ps": 67, "percent_of_heat": 2.4}, {"branch": 3, "at": "q = (1/9, 0, 0)", "equivalent_wavevectors": 6, "frequency_cm-1": 28, "speed_km_per_s": 4.6, "lifetime_ps": 25, "percent_of_heat": 1.9}, {"branch": 2, "at": "q = (1/3, 1/9, 1/9)", "equivalent_wavevectors": 24, "frequency_cm-1": 49, "speed_km_per_s": 2.3, "lifetime_ps": 38, "percent_of_heat": 1.7}], "heat_capacity_weighted_anharmonic_linewidth_percent_of_frequency": 0.78, "cubic_forces_at_classical_thermal_displacements_percent_of_harmonic": 18, "four_phonon_percent_of_heat_carrying_phonons_scattering": 10, "tunnelling_percent_of_conductivity": 1}, "structure": {"cell": {"a": 6.185}, "sites": [["Bi", "4a", 0.3711, 0.3711, 0.3711], ["Ir", "4a", 0.0217, 0.0217, 0.0217], ["S", "4a", 0.6175, 0.6175, 0.6175]], "relaxed_in": "r²SCAN", "starting_structure": "a calculated one from the Materials Project"}, "ground_state": {"method": "r²SCAN", "program": "dft", "energy_above_hull_meV_per_atom": 0, "magnetic_order": "none"}, "notes_on_the_results": {"notes": ["The conductivity would be 13% higher without four-phonon scattering, and 1% lower in the relaxation-time approximation.", "Our own correction for the longest sound waves, which phono3py's mesh samples poorly, gives 7% of the conductivity.", "By the fitted force constants, the lowest optical mode at Γ is 84 cm⁻¹, with 79% of its kinetic energy on Bi and 18% on Ir; and the lowest mode of the waves that double the cell, at X, is 59 cm⁻¹, moving the atoms mostly across the wavevector, with 54% of its kinetic energy on Bi and 41% on Ir.", "A separate calculation of its harmonic spectrum, by frozen waves, found no imaginary mode at its own wavevectors."]}, "run_times": {"this_property": ["Drawing of randomly displaced supercells: 1 s on 4 vCPUs (Intel Xeon).", "r²SCAN single point, 82 runs: from 9 s (48 atoms, 2×2×2 k-mesh) to 47 s (60 atoms, 18 k-points) on 16 vCPUs (AMD EPYC), summing to 23 min.", "r²SCAN single point, 12 runs (36 atoms): from 18 s to 39 s (both of those: 2×2×2 k-mesh) on 4 vCPUs (AMD EPYC), summing to 6.3 min.", "r²SCAN DFPT permittivity and Born charges with their ground state (12 atoms, 5×5×5 k-mesh, further k-points of its own for the field's response): 15 s on 16 vCPUs (AMD EPYC).", "phono3py and FourPhonon, phonon Boltzmann transport with three-phonon scattering and randomly sampled four-phonon processes, after a fit of force constants to given forces (12 atoms, 729 three-phonon q-points): 1.9 min on 16 vCPUs (AMD EPYC).", "Together these used 7.1 vCPU-hours."]}}